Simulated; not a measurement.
{"formula": "Rb2Tl2PbCl6", "space_group": "C2/m", "property": "relaxed structure and formation energy", "method": {"name": "r²SCAN+rVV10", "program": "dft"}, "notes": ["A learned potential took the relaxation's first steps, and DFT finished it. No distortion of lower symmetry was looked for, except any that an order of spins or orbitals brings, so the crystal may be unstable against one.", "The values with spin–orbit coupling rest on a further run, with no atom moved. All the others leave it out. In our tests on four compounds of Pb, formation energies lay 0.12 eV per atom below measured enthalpies on average without the coupling, and 0.03 below with it.", "The hull is built from a list of measured and predicted phases of these elements, in the same method. Most of those were relaxed by a learned potential and then loosely by DFT, which in a few left the potential's cell as it was.", "Without spin–orbit coupling, which lowers free atoms of Tl, Pb, Bi and Po, the cohesive energy is too high.", "A label such as Cl1 counts that element's sites, in the structure's order.", "The formation energy is relative to bcc Rb, hcp Tl, fcc Pb and Cl₂ molecules.", "Our list of phases has no other structure of this formula, so none was compared.", "Without spin–orbit coupling, the gap in r²SCAN+rVV10 of a halide of Tl or Pb is typically about 10% too narrow.", "With spin–orbit coupling a gap in r²SCAN+rVV10 is usually too narrow, so it needn't be nearer the real one than the gap without."], "structure": {"cell": {"a": 8.197, "b": 13.264, "c": 7.435, "beta": 110}, "sites": [["Rb", "4g", 0, 0.3446, 0], ["Tl", "4h", 0, 0.1809, 0.5], ["Pb", "2a", 0, 0, 0], ["Cl", "4i", 0.2035, 0, 0.7485], ["Cl", "8j", 0.2243, 0.1563, 0.2286]], "relaxed_in": "r²SCAN+rVV10", "before_relaxation": {"source": "a calculated one from the Alexandria database", "space_group": "C2/m", "cell": {"a": 8.273, "b": 13.502, "c": 7.776, "beta": 109.92}, "sites": [["Rb", "4g", 0, 0.3425, 0], ["Tl", "4h", 0, 0.1762, 0.5], ["Pb", "2a", 0, 0, 0], ["Cl", "4i", 0.2042, 0, 0.7584], ["Cl", "8j", 0.2205, 0.1564, 0.2272]]}}, "values": {"formation_energy_eV_per_atom": -1.628, "energy_above_hull_meV_per_atom": 58, "cohesive_energy_eV_per_atom": 3.2, "band_gap_eV": 3.64, "gap_is_direct": false, "least_direct_gap_eV": 3.75, "density_g_per_cm3": 4.37, "volume_Å3_per_atom": 34.53, "magnetic_order": "none", "formation_energy_with_spin_orbit_eV_per_atom": -1.567, "band_gap_with_spin_orbit_eV": 3.12, "least_direct_gap_with_spin_orbit_eV": 3.24, "dimensions_of_bonding": 3, "is_polar": false, "nearest_neighbours_Å": {"Pb–Cl": 2.9, "Tl–Cl": 3.14, "Rb–Cl": 3.22}, "neighbours": {"Rb": "6 Cl (2 at 3.22, 2 at 3.25 and 2 at 3.26 Å) [RbCl₆ octahedron, angles 78 to 103°]", "Tl": "6 Cl (2 at 3.14, 2 at 3.18 and 2 at 3.28 Å) [TlCl₆ octahedron, angles 80 to 97°]", "Pb": "6 Cl at 2.90 Å [PbCl₆ octahedron]", "Cl1": "1 Pb at 2.90 Å, 2 Tl at 3.14 Å and 2 Rb at 3.25 Å", "Cl2": "1 Pb at 2.90 Å, 2 Tl at 3.18 and 3.28 Å and 2 Rb at 3.22 and 3.26 Å"}, "lowest_mixture_of_other_formulas": [{"formula": "Rb3PbCl5", "space_group": "Pnma", "share_of_atoms": 0.491, "formation_energy_eV_per_atom": -2.031, "structure_is_from": "the Materials Project"}, {"formula": "TlCl", "space_group": "Pm-3m", "share_of_atoms": 0.364, "formation_energy_eV_per_atom": -1.214, "structure_is_from": "the Materials Project"}, {"formula": "RbPb2Cl5", "space_group": "P2_1/c", "share_of_atoms": 0.145, "formation_energy_eV_per_atom": -1.698, "structure_is_by_analogy": true}], "energy_above_that_mixture_meV_per_atom": 58}, "notes_on_the_results": {"notes": ["Through its 6 Cl, Tl shares edges with 3 Tl and 2 Pb, and corners with 2 Pb. Through its 6 Cl, Pb shares edges with 4 Tl, and corners with 4 Tl. That count leaves out Rb.", "No moments survive from a start with parallel spins.", "The band gap is indirect, from a point near k = (0, 0.4, 0) to the zone-boundary point k = (0, 1, 0). At their nearest, the two edges' k-points lie 0.28 Å⁻¹ apart. The least direct gap lies at the zone-boundary point k = (0, 1, 0). Here k is in the reciprocal axes of the conventional cell."], "on_the_method": {"known_error": "On compounds with a large volume per atom in our tests, it missed measured formation enthalpies by 0.06 eV per atom and volumes by 1.7% on average. Its competing phases and elements may have used any of our builds. Put on one zero, their energies agreed within 0.13 meV per atom in nine of ten, but about one magnetic run in fifty ended in another state."}}, "run_times": {"relaxation_and_ground_state": ["The learned potential PET-MAD, first guess at the structure, which DFT may not use (11 atoms): 17 s on 4 vCPUs (AMD EPYC).", "r²SCAN+rVV10 single point, 2 runs (11 atoms, 3×3×3 k-mesh): 9 s and 18 s (spin-polarised) on 4 vCPUs (Intel Xeon).", "r²SCAN+rVV10 relaxation, 2 runs (11 atoms): 5 s (3×3×3 k-mesh, 6 steps) and 5 s (5×5×5 k-mesh, 2 steps) on 16 vCPUs (AMD EPYC).", "r²SCAN+rVV10 single point with band energies (11 atoms, 3×3×3 k-mesh, bands at 76 k-points): 17 s on 16 vCPUs (Intel Xeon).", "r²SCAN+rVV10 single point with band energies (11 atoms, 3×3×3 k-mesh, bands at 24 k-points): 17 s on 4 vCPUs (Intel Xeon).", "r²SCAN+rVV10+SOC single point with band energies, 2 runs (11 atoms, 3×3×3 k-mesh): 5 s (bands at 11 k-points) and 13 s (with a search for the band edges over many further k-points) on 16 vCPUs.", "Together these used 16 vCPU-minutes."]}}